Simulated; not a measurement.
{"formula": "Hf", "space_group": "P6_3/mmc", "property": "relaxed structure and ground state", "method": {"name": "revPBE", "program": "dft", "in_general": "The crystal is relaxed with density functional theory in a plane-wave PAW code, using revPBE, a GGA functional, with spin. DFT starts from a learned potential's guess (PET-MAD or PET-OMat) where that lies near the starting structure, and from the starting structure too where the guess goes far. A few collinear magnetic orders are tried wherever a moment survives, and the relaxation keeps the starting symmetry unless such an order lowers it. All this is at 0 K, for perfectly ordered crystals, without zero-point energy, spin–orbit coupling, a Hubbard U or long-range dispersion forces."}, "structure": {"cell": {"a": 3.225, "c": 5.101}, "sites": [["Hf", "2c", "1/3", "2/3", 0.25]], "relaxed_in": "revPBE", "starting_structure": "a measured one from the Crystallography Open Database", "before_relaxation": {"space_group": "P6_3/mmc", "cell": {"a": 3.196, "c": 5.051}, "sites": [["Hf", "2c", "1/3", "2/3", 0.25]]}}, "values": {"volume_Å3_per_atom": 22.97, "density_g_per_cm3": 12.9, "formation_energy_eV_per_atom": 0.0, "band_gap_eV": 0.0, "magnetic_order": "none"}, "measured": ["Measured at an unlisted temperature: a = 3.196 Å and c = 5.051 Å (Russell, Journal of Applied Physics 24, 232, 1953; COD 1539076). The relaxed volume is 2.8% larger."], "notes_on_the_results": {"notes": ["Relaxed Hf: space group P6_3/mmc, 2 atoms in the primitive cell, 22.97 Å³ per atom, 12.90 g/cm³", "Neighbours: Hf has 12 Hf (6 at 3.16 and 6 at 3.23 Å) [anticuboctahedron].", "Formation energy: 0.000 eV per atom, from hcp Hf (space group P6_3/mmc).", "Magnetism: no moments. No lower state came from starting with parallel spins.", "Band gap (revPBE): none, so it is a metal. The density of states at the Fermi level, averaged over about 0.1 eV, is 0.72 per eV per atom."]}, "run_times": {"this_calculation": ["revPBE single point, 3 runs (2 atoms): from 2 s (245 k-points, spin-polarised) to 6 s (1,352 k-points, spin-polarised, light settings) on 4 vCPUs (AMD EPYC), summing to 10 s.", "revPBE relaxation, 2 runs (2 atoms): 10 s (2,560 k-points, 5 steps) and 12 s (5,733 k-points, 4 steps) on 4 vCPUs (AMD EPYC).", "revPBE single point with band energies (2 atoms, 1,152 k-points, bands at 326 k-points): 4 s on 4 vCPUs (AMD EPYC).", "Together these used 2.4 vCPU-minutes."]}}